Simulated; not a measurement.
{"formula": "InAlAs2", "space_group": "I-42d", "property": "point defect", "of": {"defect": "C on As's site"}, "method": {"name": "HSE06 supercell at one k-point, with the atoms held where r²SCAN+rVV10 left them after a search in PBEsol, and corrected for its size", "program": "VASP 6.6.1, with our DFT code for the band gap and the permittivities, and pydefect 0.10.1 for the correction", "known_error": "Only two deep acceptors' levels were checked, which were 0.06 and 0.13 eV deeper than measured."}, "notes": ["Charges from +1 to −1 were calculated, in a supercell of 48 atoms whose images lie 11.0 Å apart. There, at one mean-value k-point, away from Γ, VASP relaxed eight defect structures with PBEsol, and then, with r²SCAN+rVV10, the best at each charge that the defect held. A relaxation stops, often at its first step in the second functional, once it is predicted to gain under 4 meV more in the first or 8 meV in the second, and that gain is counted. One that runs out of steps may have up to 50 meV left. The size correction (after Kumagai and Oba) uses a static permittivity of 12.2 to 12.3 by axis.", "Only the nearest neighbours are listed, so longer bonds may be left out.", "A shallow level's depth isn't the hybrid's own, since the model takes its mass and permittivity from the study in r²SCAN.", "The remaining notes are on the crystal's structure and ground state.", "The gap in r²SCAN+rVV10 is typically 20 to 30% too narrow, by our tests."], "caution": "Some of these results are doubtful; see the notes after them.", "structure": {"cell": {"a": 5.871, "c": 11.689}, "sites": [["In", "4a", 0, 0, 0], ["Al", "4b", 0, 0, 0.5], ["As", "8d", 0.2761, 0.25, 0.125]], "relaxed_in": "r²SCAN+rVV10", "starting_structure": "a calculated one from the Alexandria database"}, "values": {"host_band_gap_eV": 1.64, "stable_charges": [0, -1], "transition_levels": [{"charges": "0/-1", "above_valence_band_eV": 0.04, "below_conduction_band_eV": 1.6, "kind": "shallow acceptor"}]}, "ground_state": {"method": "r²SCAN+rVV10", "program": "our DFT code", "energy_above_hull_meV_per_atom": 0, "magnetic_order": "none"}, "notes_on_the_results": {"notes": ["VASP then ran HSE06 on two of the defect's structures and on the perfect cell, with the atoms held. Those are the states that were stable in r²SCAN or might become so, and the hybrid hasn't tested any other charge. The valence-band top is the perfect cell's highest level, moved by r²SCAN's step from its k-point to the true top, and the gap of 1.6 eV is HSE06's by our DFT code.", "As the Fermi level rises through the gap, the defect's charge goes from 0 to −1. (0/−1) is shallow: no deeper state of its hole was found, and a hydrogen-like model with a calculated band mass of 0.39 free-electron masses binds it by roughly 0.035 eV. No positive state was found to be stable in the gap.", "Counting from the valence-band top, the study from r²SCAN+rVV10's energies, in the same gap, has (0/−1) shallow, about 0.035 eV from the valence-band top by a hydrogen-like model.", "At a charge of −1, it has 2 Al at 2.00 Å and 2 In at 2.26 Å, where As had 2 Al at 2.45 Å and 2 In at 2.63 Å.", "In HSE06 some of the charge is in a band at a charge of 0, so that state is left out.", "These further numbers aren't settled. A state at a charge of 0 isn't counted, since some of the charge is in a band. If it is counted, then by HSE06's own states, at 0 and −1, (0/−1) lies 0.16 eV above the valence-band top. The energy of so spread a hole depends on the cell. At its one k-point, the perfect crystal's highest filled level lies 0.15 eV below the valence-band top, and the hole gains up to 0.11 eV by exchange with itself.", "The remaining notes are on the crystal's structure and ground state.", "An estimate puts this formula's other structure higher. It rests on a stored DFT result in our DFT code's r²SCAN, shifted by a fit to the scale of our DFT code's r²SCAN+rVV10. Only the shift depends on a structure that a learned potential relaxed."]}, "run_times": {"this_property": ["Our DFT code, r²SCAN single point, 2 runs (8 atoms): 7 s (75 k-points) and 9 s (200 k-points) on 4 vCPUs (AMD EPYC).", "Our DFT code, r²SCAN single point with band energies, 3 runs (8 atoms): from 5 s (5×5×5 k-mesh, bands at 4 k-points) to 12 s (75 k-points, bands at 49 k-points) on 4 vCPUs (AMD EPYC), summing to 26 s.", "Our DFT code, HSE06 single point with band energies (8 atoms, 75 k-points, bands at 3 k-points): 39 s on 16 vCPUs (AMD EPYC).", "Our DFT code, r²SCAN DFPT Γ-point phonons, permittivity and Born charges with their ground state (8 atoms, 147 k-points, 8×8×8 k-mesh for the density and further k-points of its own for the field's response): 49 s on 16 vCPUs (AMD EPYC).", "pydefect, finite-size charge corrections, 8 runs: 2 s each on 4 vCPUs, summing to 16 s.", "Its runs, timed or not, include those on the perfect crystal, and the semilocal search for the defect's structures."]}}